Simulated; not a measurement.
{"formula": "MnIr3", "space_group": "Pmmm", "property": "orbital make-up of the electronic states", "method": {"name": "r²SCAN, with Löwdin's projections of the states", "program": "our DFT code", "known_error": "In our tests on 61 crystals, our DFT code and VASP agreed within 0.05 eV on a centre and 1 point on a share nine times in ten, but another choice of orbitals often changes a share by 10 to 60% of itself, and typically moves a centre by 0.1 eV, or by 0.3 for an early metal's d and 0.7 for a metal's p."}, "notes": ["Our DFT code projects the states on free atoms' orbitals, made orthogonal by Löwdin's method, and our own script averages over energy, so counts and shares are approximate.", "A shell's centre is the mean energy of the middle 80% of its filled states, over all its element's atoms, and its marks are the means around their 10% and 90% points. Its count includes its share of the bonds, so a formally empty shell has one too.", "Energies are from the Fermi level, and states are counted down to −12 eV. A shell may have gaps between its marks, so its centre is a mean and needn't be a level. Weight in a distant band can pull a mark far out, and the centre too.", "Densities of states are of both spins, and are converged to about 5%, except beside narrow peaks and in dips. Those at the Fermi level are averaged over about 0.1 eV, so beside a steep edge they take in its tail.", "The rest of the states lies in shells that aren't named, such as most elements' outer s, or in no orbital, as between the atoms. Most metals' empty p shells aren't projected on, so their neighbours' counts and shares take in part of that weight.", "These states are calculated without spin–orbit coupling, which would split Ir 5d.", "The remaining notes are on the crystal's structure and ground state.", "r²SCAN can give a metal moments that are too large, or that the real one lacks, and can choose the wrong order."], "caution": "The crystal's structure or ground state is in some doubt; see the notes after the results.", "values": {"filled_shells": {"Mn 3d": {"electrons_per_atom": 5.6, "centre_eV": -3.07, "lower_mark_eV": -5.5, "upper_mark_eV": -1.0}, "Ir 5d": {"electrons_per_atom": 7.9, "centre_eV": -3.75, "lower_mark_eV": -6.5, "upper_mark_eV": -0.9}}, "states_at_the_fermi_level_per_eV_per_atom": 0.73, "mean_states_per_eV_per_atom_in_ranges_from_the_fermi_level": {"−1.5 to 0 eV": 0.92, "−0.3 to 0 eV": 0.78, "0 to 0.3 eV": 0.87, "0 to 1.5 eV": 0.84}, "shares_at_the_fermi_level_percent": {"Ir 5d": 75, "Mn 3d": 17, "the rest": 9}, "states_at_the_fermi_level_per_eV_per_atom_of_its_element": {"Mn 3d": 0.49, "Ir 5d": 0.73}}, "structure": {"cell": {"a": 2.722, "b": 3.785, "c": 5.419}, "sites": [["Mn", "1a", 0, 0, 0], ["Ir", "1c", 0, 0, 0.5], ["Ir", "2t", 0.5, 0.5, 0.2479]], "relaxed_in": "r²SCAN", "starting_structure": "a calculated one from the Alexandria database"}, "ground_state": {"method": "r²SCAN", "program": "our DFT code", "energy_above_hull_meV_per_atom": 47, "magnetic_order": "antiferromagnetic"}, "notes_on_the_results": {"notes": ["Within 1.5 eV of the Fermi level the density of states, per eV and atom and averaged over about 0.1 eV, is highest (1.11) at −1.15 eV. Within 1.5 eV of the Fermi level it is lowest (0.51) at the upper end of that range.", "The remaining notes are on the crystal's structure and ground state.", "Another structure of this formula, one built by analogy with a form of FeIr₃, in space group I4/mmm, lies 31 meV per atom below the crystal."]}, "run_times": {"this_property": ["Our DFT code, r²SCAN single point with density of states (8 atoms, 441 k-points, 3,332-point k-mesh for the density of states, spin-polarised): 29 s on 16 vCPUs (Intel Xeon)."]}}